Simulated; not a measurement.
{"formula": "LiBaLaBr6", "space_group": "P-31c", "property": "relaxed structure and formation energy", "method": {"name": "r²SCAN+rVV10", "program": "dft"}, "notes": ["A learned potential took the relaxation's first steps, and DFT finished it. No distortion of lower symmetry was looked for, except any that an order of spins or orbitals brings, so the crystal may be unstable against one.", "The hull is built from a list of measured and predicted phases of these elements, in the same method. Most of those were relaxed by a learned potential and then loosely by DFT, which in a few left the potential's cell as it was.", "The formation energy is relative to bcc Li, bcc Ba, double hcp La and solid Br₂.", "Our list of phases has no other structure of this formula, so none was compared.", "The gap of a halide in r²SCAN+rVV10 is typically 25 to 35% too narrow, by our tests."], "values": {"formation_energy_eV_per_atom": -2.171, "energy_above_hull_meV_per_atom": 90, "cohesive_energy_eV_per_atom": 4.06, "band_gap_eV": 4.48, "gap_is_direct": true, "least_direct_gap_eV": 4.48, "density_g_per_cm3": 3.99, "volume_Å3_per_atom": 35.25, "magnetic_order": "none", "dimensions_of_bonding": 3, "is_polar": false, "nearest_neighbours_Å": {"Li–Br": 2.76, "La–Br": 2.94, "Ba–Br": 3.21}, "neighbours": {"Li": "6 Br at 2.76 Å [LiBr₆ octahedron, angles 88 to 95°]", "Ba": "6 Br at 3.21 Å [BaBr₆ octahedron]", "La": "6 Br at 2.94 Å [LaBr₆ octahedron, angles 81 to 95°]", "Br": "1 Li at 2.76 Å, 1 La at 2.94 Å and 1 Ba at 3.21 Å"}, "lowest_mixture_of_other_formulas": [{"formula": "LaBr3", "space_group": "P6_3/m", "share_of_atoms": 0.444, "formation_energy_eV_per_atom": -2.301, "structure_is_from": "the Materials Project"}, {"formula": "BaBr2", "space_group": "Pnma", "share_of_atoms": 0.333, "formation_energy_eV_per_atom": -2.556, "structure_is_from": "the Materials Project"}, {"formula": "LiBr", "space_group": "Fm-3m", "share_of_atoms": 0.222, "formation_energy_eV_per_atom": -1.736, "structure_is_from": "the Materials Project"}], "energy_above_that_mixture_meV_per_atom": 90}, "structure": {"cell": {"a": 7.294, "c": 13.772}, "sites": [["Li", "2c", "1/3", "2/3", 0.25], ["Ba", "2b", 0, 0, 0], ["La", "2d", "2/3", "1/3", 0.25], ["Br", "12i", 0.0193, 0.3723, 0.1316]], "relaxed_in": "r²SCAN+rVV10", "before_relaxation": {"source": "a calculated one from the Alexandria database", "space_group": "P-31c", "cell": {"a": 7.406, "c": 14.104}, "sites": [["Li", "2c", "1/3", "2/3", 0.25], ["Ba", "2b", 0, 0, 0], ["La", "2d", "2/3", "1/3", 0.25], ["Br", "12i", 0.0149, 0.3678, 0.1342]]}}, "notes_on_the_results": {"notes": ["Through its 6 Br, Li shares edges with 3 La, and corners with 6 Ba. Through its 6 Br, Ba shares corners with 6 Li and 6 La. Through its 6 Br, La shares edges with 3 Li, and corners with 6 Ba.", "No moments survive from a start with parallel spins.", "The band gap is direct, at a point near k = (0.17, 0.11, 0). The conduction bands are as low at M, to within 0.01 eV. Here k is in the reciprocal axes of the conventional cell."], "on_the_method": {"known_error": "On compounds with a large volume per atom in our tests, it missed measured formation enthalpies by 0.06 eV per atom and volumes by 1.7% on average. Its competing phases and elements may have used any of our builds. Put on one zero, their energies agreed within 0.13 meV per atom in nine of ten, but about one magnetic run in fifty ended in another state."}}, "run_times": {"relaxation_and_ground_state": ["The learned potential PET-MAD, first guess at the structure, which DFT may not use (18 atoms): 11 s on 4 vCPUs (AMD EPYC).", "r²SCAN+rVV10 single point (18 atoms, 32 k-points, spin-polarised): 10 s on 16 vCPUs (Intel Xeon).", "r²SCAN+rVV10 relaxation, 2 runs (18 atoms): 6 s (75 k-points, 2 steps) and 11 s (32 k-points, 6 steps) on 16 vCPUs (Intel Xeon).", "r²SCAN+rVV10 single point with band energies, 2 runs (18 atoms, 32 k-points): 8 s (bands at 30 k-points) and 11 s (bands at 22 k-points) on 16 vCPUs (Intel Xeon).", "Together these used 13 vCPU-minutes."]}}